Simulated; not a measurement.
{"series": "adsorption of a growth species, as the crystal changes (reaction: As₂(g) → As₂*; face: (111)A-2×2; cover: none)", "what_changes": "the crystal", "about": "These values are gathered from the members' own records, and the series may have further members that aren't given here. A pair of members is compared in the methods that have both. The methods disagree on it if two put it in opposite orders, each by more than any stated margin, and it's otherwise too close to tell if one is within that margin. Signs are counted likewise. A percentage is null where the mean size is within the margin. Agreement between methods doesn't show that they're right.", "quantities": [{"quantity": "the adsorption energy, in eV", "methods_and_checks": ["Plane-wave PAW DFT on slabs in the DFT code, with no zero-point terms. A learned potential proposed the structures, r²SCAN+rVV10 converged them, and any other method is a single point on those. This sort of step hasn't been checked against measurements. Where 17 of our saddles' energies from the gas were set against experiments, mostly for small molecules on silicon and metals, r²SCAN+rVV10 was off by 0.38 eV on average (70% of their mean size), and too low in 16. On the same structures the error was 0.30 eV (55%) in rev-vdW-DF2, 0.28 eV (51%) in RPBE. RPBE has no dispersion term, so can put a state that dispersion binds, as it does a large adsorbed molecule, far too high. The methods' agreement is therefore also counted without it."], "members": [{"member": "GaAs", "note": "Its own record lists a doubt.", "r²SCAN+rVV10": -1.12, "HSE06-D3(BJ)": -1.43, "rev-vdW-DF2": -0.91, "RPBE": -0.31}, {"member": "InP", "r²SCAN+rVV10": -1.51, "HSE06-D3(BJ)": -1.85, "rev-vdW-DF2": -1.29, "RPBE": -0.7, "ωB97M-V": -1.04}], "agreement": {"margin": 0.03, "all methods but RPBE": {"on_each_member's_sign": {"agree": 2, "disagree": 0}, "on_each_pair's_order": {"agree": 1, "disagree": 0}}, "all methods": {"on_each_member's_sign": {"agree": 2, "disagree": 0}, "on_each_pair's_order": {"agree": 1, "disagree": 0}}, "HSE06-D3(BJ) against r²SCAN+rVV10": {"on_each_member's_sign": {"agree": 2, "disagree": 0}, "on_each_pair's_order": {"agree": 1, "disagree": 0}, "mean_difference": -0.325, "mean_absolute_difference_as_percent_of_the_mean_size": 24.7, "mean_absolute_difference_in_changes_between_members_as_percent_of_their_mean_size": 7.7}, "rev-vdW-DF2 against r²SCAN+rVV10": {"on_each_member's_sign": {"agree": 2, "disagree": 0}, "on_each_pair's_order": {"agree": 1, "disagree": 0}, "mean_difference": 0.215, "mean_absolute_difference_as_percent_of_the_mean_size": 16.3, "mean_absolute_difference_in_changes_between_members_as_percent_of_their_mean_size": 2.6}, "RPBE against r²SCAN+rVV10": {"on_each_member's_sign": {"agree": 2, "disagree": 0}, "on_each_pair's_order": {"agree": 1, "disagree": 0}, "mean_difference": 0.81, "mean_absolute_difference_as_percent_of_the_mean_size": 61.6, "mean_absolute_difference_in_changes_between_members_as_percent_of_their_mean_size": 0.0}}}]}